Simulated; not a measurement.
{"formula": "BaRuGe3", "space_group": "I4mm", "property": "orbital make-up of the electronic states", "method": {"name": "r²SCAN, with Löwdin's projections of the states", "program": "our DFT code", "known_error": "In our tests on 61 crystals, our DFT code and VASP agreed within 0.05 eV on a centre and 1 point on a share nine times in ten, but another choice of orbitals often changes a share by 10 to 60% of itself, and typically moves a centre by 0.1 eV, or by 0.3 for an early metal's d and 0.7 for a metal's p."}, "notes": ["Our DFT code projects the states on free atoms' orbitals, made orthogonal by Löwdin's method, and our own script averages over energy, so counts and shares are approximate.", "A shell's centre is the mean energy of the middle 80% of its filled states, over all its element's atoms, and its marks are the means around their 10% and 90% points. Its count includes its share of the bonds, so a formally empty shell has one too.", "Energies are from the Fermi level, and states are counted down to −12 eV, or −17 for Ba 5p, Ge 4s and Ge 4p. A shell may have gaps between its marks, so its centre is a mean and needn't be a level. Weight in a distant band can pull a mark far out, and the centre too.", "Densities of states are of both spins, and are converged to about 5%, except beside narrow peaks and in dips. Those at the Fermi level are averaged over about 0.1 eV, so beside a steep edge they take in its tail.", "The rest of the states lies in shells that aren't named, such as most elements' outer s, or in no orbital, as between the atoms. Most metals' empty p shells aren't projected on, so their neighbours' counts and shares take in part of that weight.", "The empty d shell of Ba is projected on for the shares, and not for the counts.", "The d shell of Ba is wide enough to take in part of the neighbours' states, so its weight at the Fermi level can be too high.", "These states are calculated without spin–orbit coupling, which would split Ba 5p."], "values": {"filled_shells": {"Ba 5p": {"electrons_per_atom": 5.9, "centre_eV": -12.92, "lower_mark_eV": -13.2, "upper_mark_eV": -10.9}, "Ru 4d": {"electrons_per_atom": 7.5, "centre_eV": -2.02, "lower_mark_eV": -4.2, "upper_mark_eV": -0.6}, "Ge 4s": {"electrons_per_atom": 1.5, "centre_eV": -8.08, "lower_mark_eV": -10.5, "upper_mark_eV": -4.0}, "Ge 4p": {"electrons_per_atom": 2.8, "centre_eV": -2.67, "lower_mark_eV": -7.7, "upper_mark_eV": -0.5}}, "states_at_the_fermi_level_per_eV_per_atom": 0.54, "mean_states_per_eV_per_atom_in_ranges_from_the_fermi_level": {"−1.5 to 0 eV": 0.81, "−0.3 to 0 eV": 0.73, "0 to 0.3 eV": 0.46, "0 to 1.5 eV": 0.38}, "shares_at_the_fermi_level_percent": {"Ge 4p": 41, "Ru 4d": 33, "Ba 5d": 16, "Ge 4s": 5, "the rest": 5}, "states_at_the_fermi_level_per_eV_per_atom_of_its_element": {"Ba 5d": 0.43, "Ru 4d": 0.91, "Ge 4s": 0.049, "Ge 4p": 0.37}}, "structure": {"cell": {"a": 4.573, "c": 10.253}, "sites": [["Ba", "2a", 0, 0, 0], ["Ru", "2a", 0, 0, 0.3478], ["Ge", "2a", 0, 0, 0.5842], ["Ge", "4b", 0, 0.5, 0.2489]], "relaxed_in": "r²SCAN", "starting_structure": "a calculated one from the Alexandria database"}, "ground_state": {"method": "r²SCAN", "program": "our DFT code", "energy_above_hull_meV_per_atom": 120, "magnetic_order": "none"}, "notes_on_the_results": {"notes": ["Within 1.5 eV of the Fermi level the density of states, per eV and atom and averaged over about 0.1 eV, is highest (1.42) at −1.45 eV. It stays above half of that from −1.88 to −1.18 eV, which reaches beyond those 1.5 eV. Within 1.5 eV of the Fermi level it is lowest (0.30) at +1.10 eV."]}, "run_times": {"this_property": ["Our DFT code, r²SCAN single point with density of states, 2 runs (5 atoms, 9×9×9 k-mesh, 16×16×16 k-mesh for the density of states): 2.0 to 2.1 min each on 4 vCPUs (Intel Xeon).", "Of these, the runs added for the analysis of the shells (methods run: r²SCAN) used 8.2 vCPU-minutes.", "Of these, the runs added for the analysis of the Fermi level (methods run: r²SCAN) used 8.3 vCPU-minutes.", "A calculation may also rest on runs that weren't added for it."]}}